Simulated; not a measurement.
{"property": "formation energy and charge levels of a defect in a 2D semiconductor or insulator", "host": "monolayer MoSSe (Janus 2H)", "formula": "MoSSe", "defect": "an adatom of F on the Se face", "symbol": "F_ad", "series": ["Adatoms on the Se face, in monolayer MoSSe, with what is put in changing", "Monolayers with F as an adatom, with the host changing"], "method": "Plane-wave PAW DFT in our DFT code, on a free-standing monolayer that repeats only in its plane, with no symmetry and no vibrations. r²SCAN+rVV10 made 94 rough relaxations in a cell of 48 sites at one k-point, from different sites, remade bonds, random moves and net spins, and from the lowest neutral shapes among 120 relaxations in the learned potential PET-MAD and in another. r²SCAN+rVV10 relaxed the lowest few at each charge in the main cell of 108 sites at Γ, and HSE06, which has no dispersion here, relaxed the lowest few of those, and each charge's shape at the next. r²SCAN+rVV10 also tried HSE06's lowest. rev-vdW-DF2 relaxed only r²SCAN+rVV10's lowest, or failing that HSE06's. Each of these three functionals has its own lattice, which is held. Forces were brought under 0.025 eV/Å. The charges from −2 to +2 were tried. The screened hybrid is a single point on HSE06's structure. It is r²SCAN with a share of exact exchange that follows the sheet's calculated screening, from 6% at short range to 100% at long range. Spin–orbit coupling is only in the values that name it, which are single points with any moment along the normal. Each listed charge's lowest state in the main cell was tested by our DFT code's search for lower electronic states. A charged cell is corrected to a lone defect by our own form of the dielectric-slab correction (after Komsa and others, Phys. Rev. X 4, 031044), with r²SCAN+rVV10's static polarisabilities and the far atoms' potentials.", "lab_check_and_known_error": "This kind missed its lab check for levels, sites and ionisation energies, and passed it for the type of doping. The levels were measured by tunnelling in Mo and W dichalcogenides on substrates, while these sheets are free, and are themselves uncertain by 0.1 to 0.35 eV. With spin–orbit shifts added, HSE06's one-electron levels missed 21 measured depths by 0.30 eV on average (14% of the gap, against a mark of 10%), mostly by being shallower, and ordered 87% of clearly different pairs rightly. Its charge transition levels missed 12 by 0.29 eV (15%), the screened hybrid's by 0.27 (14%), and both ordered only 55% rightly. HSE06 had the measured type of doping in 24 of 26 cases, and the site, shape or spin in 10 of 14, some of them measured on thicker crystals, and two hosts' ionisation energies missed by 3% on average. Before doubtful measurements were set aside those were 25 of 29, 10 of 15 and, for three hosts, 6%. No formation energy was checked against a measurement. In r²SCAN+rVV10, and mostly in Mo and W dichalcogenides, a cell about twice as large moved formation energies and levels by 0.02 eV on average (under 1% of the mean energy or gap), though a shallow carrier's can move by 0.2. In that functional VASP repeated 49 formation energies to 0.02 eV on average (0.7% of their mean size), and 99 levels to under 0.01 eV (0.3% of the gap). In 59 cases from across this kind, a search with three times the starts found an HSE06 state that was over 0.1 eV lower (4% of a typical gap) at 10 of 195 charges, by up to 0.85 eV, though at none in a Mo or W dichalcogenide.", "definitions": "A defect counts as named while its guests stay near their sites and no other atom leaves its own by most of a bond. Other defects of the same atoms, such as swaps, weren't searched in full. Charge transition levels are thermodynamic, between the lowest shapes and spins found at each charge, and include the weakly screened energy of charging a sheet in vacuum. Of the band gaps, only the screened hybrid's and G₀W₀'s have that energy too, so a level just beyond another method's edge (a negative depth) can be inside a free sheet's gap. The screened hybrid's depths can be a few tenths of an eV too large, as its gap is mostly wider than G₀W₀'s and lacks spin–orbit coupling. A substrate or a dielectric would narrow the gap, and make donors and acceptors shallower. A carrier spreads over the cell if its mean weight on the outer half of the atoms is over 60% of that on all. A charge that is only such a carrier isn't counted, and a method that doesn't hold a charge has no value for its levels. A defect that is positive at mid-gap acts as a donor, and one that is negative as an acceptor, while a neutral one may still be a deep trap. There two charges are given where a level lies within 0.1 eV, and a neutral defect's spread carrier counts as given up. The screening length is 2π times the in-plane polarisability. One-electron levels are Kohn–Sham eigenvalues above that method's valence band, aligned by the far atoms with no charge correction. They're among the ten bands on either side of the last filled one, less those that spread over the cell. Without spin or spin–orbit coupling each holds two electrons. HSE06's solid reservoirs have r²SCAN+rVV10's cells, which are scaled to its own minimum unless they hold layers, chains or molecules. In a limit that is rich in one of the host's elements, the monolayer sets the other's, and no further compound is considered. A method in which the monolayer is unstable against its elements has no such limits. Heights count from the bent sheet, and nearest atoms are in Å from the defect's middle, with z along the normal. Moments are Hirshfeld's. A small v is a vacancy.", "notes": ["At the charge +2, r²SCAN+rVV10 didn't hold a further hole at the defect.", "At the charge -2, r²SCAN+rVV10 didn't hold a further electron at the defect."], "host_values": {"vacuum": "Energies count from the mean of the two faces' vacuum levels. In HSE06 that of the S face, at positive z, lies 0.78 eV above the Se face's.", "lattice_constants_Å": {"HSE06": [3.215], "r²SCAN+rVV10": [3.237], "rev-vdW-DF2": [3.236]}, "bonds_in_HSE06_Å": {"Mo–S": [2.4], "Mo–Se": [2.5]}, "band_gap_eV": {"HSE06": 2.1, "screened hybrid": 2.59, "r²SCAN+rVV10": 1.67, "rev-vdW-DF2": 1.61, "r²SCAN+rVV10 with spin–orbit coupling": 1.6, "G₀W₀ from r²SCAN, on HSE06's structure": 2.33}, "valence_band_from_the_vacuum_eV": {"HSE06": -6.07, "screened hybrid": -6.33, "r²SCAN+rVV10": -5.88, "rev-vdW-DF2": -5.86, "r²SCAN+rVV10 with spin–orbit coupling": -5.82}, "static_screening_length_in_r²SCAN+rVV10_Å": 46.3, "formation_energy_eV_per_formula_unit": {"HSE06": -2.58, "r²SCAN+rVV10": -2.38, "rev-vdW-DF2": -2.23}}, "formation_energy_when_neutral_eV": {"from F₂ gas": {"HSE06": -0.42, "r²SCAN+rVV10": -0.68, "rev-vdW-DF2": -0.73}}, "energy_released_as_the_free_neutral_atom_joins_the_sheet_eV": {"HSE06": 1.2, "r²SCAN+rVV10": 1.54, "rev-vdW-DF2": 1.91}, "charge_with_the_Fermi_level_at_mid_gap": {"HSE06": "-1", "screened hybrid": "-1", "r²SCAN+rVV10": "-1", "rev-vdW-DF2": "-1"}, "charges_stable_within_the_gap": {"HSE06": [1, 0, -1], "screened hybrid": [1, 0, -1]}, "charge_transition_levels": [{"transition": "(+1/0)", "from_the_vacuum_eV": {"HSE06": -5.72, "screened hybrid": -5.83, "r²SCAN+rVV10": -5.81, "rev-vdW-DF2": -5.9, "r²SCAN+rVV10 with spin–orbit coupling": -5.81}, "above_the_valence_band_eV": {"HSE06": 0.34, "screened hybrid": 0.51, "r²SCAN+rVV10": 0.07, "rev-vdW-DF2": -0.04, "r²SCAN+rVV10 with spin–orbit coupling": 0.01}, "below_the_conduction_band_eV": {"HSE06": 1.76, "screened hybrid": 2.09, "r²SCAN+rVV10": 1.6, "rev-vdW-DF2": 1.65, "r²SCAN+rVV10 with spin–orbit coupling": 1.59}}, {"transition": "(0/-1)", "from_the_vacuum_eV": {"HSE06": -5.2, "screened hybrid": -5.23, "r²SCAN+rVV10": -5.24, "rev-vdW-DF2": -5.37, "r²SCAN+rVV10 with spin–orbit coupling": -5.24}, "above_the_valence_band_eV": {"HSE06": 0.86, "screened hybrid": 1.1, "r²SCAN+rVV10": 0.64, "rev-vdW-DF2": 0.49, "r²SCAN+rVV10 with spin–orbit coupling": 0.58}, "below_the_conduction_band_eV": {"HSE06": 1.24, "screened hybrid": 1.49, "r²SCAN+rVV10": 1.03, "rev-vdW-DF2": 1.12, "r²SCAN+rVV10 with spin–orbit coupling": 1.02}}], "agreement_of_the_methods": "HSE06, r²SCAN+rVV10 and rev-vdW-DF2 agree on the sign of the formation energy from the elements, and span 0.31 eV, or 42% of the largest. HSE06, screened hybrid, r²SCAN+rVV10 and rev-vdW-DF2 agree on its charge at mid-gap. From the vacuum, the 4 functionals' (+1/0) levels span 0.18 eV, or 9% of HSE06's gap. From the vacuum, the 4 functionals' (0/-1) levels span 0.17 eV, or 8% of HSE06's gap.", "states": [{"charge": 1, "method": "HSE06", "net_spin_μB": 0, "structure": "One F lies 1.49 Å beyond the sheet's outer plane of atoms, in line with a site of Se along the normal, with 1 Se at 1.74 Å.", "Bader_charges_e": ["F -0.60"], "one_electron_levels_in_the_gap_eV": {"HSE06": ["1.56: empty, 39% on Mo, 37% on Se, 15% on F, 10% on S"], "r²SCAN+rVV10 with spin–orbit coupling": ["0.92 (×2): empty"]}, "charge_correction_eV": 0.72, "nearest_atoms": ["F 0.00 0.00 -3.07", "Se 0.00 0.00 -1.33", "Se 3.25 0.00 -1.61", "Se 1.62 2.82 -1.61", "Se 1.63 -2.82 -1.61", "Se -1.63 2.82 -1.61", "Se -1.63 -2.82 -1.61", "Se -3.26 0.00 -1.61", "Mo 1.69 0.98 0.09", "Mo -1.70 0.98 0.09", "Mo 0.00 -1.96 0.09"]}, {"charge": 0, "method": "HSE06", "net_spin_μB": 1, "structure": "One F lies 1.74 Å beyond the sheet's outer plane of atoms, leaning from its nearest atom, with 1 Se at 1.96 Å.", "largest_moments_μB": ["Mo 0.35", "F 0.28", "Se 0.26"], "Bader_charges_e": ["F -0.60"], "one_electron_levels_in_the_gap_eV": {"HSE06": ["1.16: down, empty, 38% on Mo, 33% on Se, 22% on F, 8% on S"], "r²SCAN+rVV10 with spin–orbit coupling": ["0.54: empty"]}, "nearest_atoms": ["F 0.00 0.00 -3.35", "Se -0.77 0.44 -1.60", "Se 2.45 0.45 -1.61", "Se 0.83 -2.35 -1.61", "Mo 0.83 1.38 0.05", "Mo -0.78 -1.41 0.05", "Se -2.41 -2.33 -1.62", "Se 0.81 3.25 -1.62"], "next_states_found": [{"higher_by_eV": {"HSE06": 0.36}, "net_spin_μB": 1, "structure": "One F lies 1.67 Å beyond the sheet's outer plane of atoms, in a hollow, with 3 Se at 2.46 (×2) and 2.53 Å. No covalent bond's length joins the F to the sheet."}]}, {"charge": -1, "method": "HSE06", "net_spin_μB": 0, "structure": "One F lies 1.73 Å beyond the sheet's outer plane of atoms, in a hollow, with 3 Se at 2.52 Å. No covalent bond's length joins the F to the sheet.", "Bader_charges_e": ["F -0.78"], "one_electron_levels_in_the_gap_eV": {"HSE06": [], "r²SCAN+rVV10 with spin–orbit coupling": []}, "charge_correction_eV": 0.87, "nearest_atoms": ["F 0.00 0.00 -3.33", "Se 0.01 -1.84 -1.62", "Se -1.60 0.93 -1.62", "Se 1.61 0.93 -1.62", "Mo -1.59 -0.92 0.07", "Mo 1.61 -0.92 0.07", "Mo 0.01 1.85 0.07"]}], "lowest_neutral_shapes_of_the_search": [{"method": "r²SCAN+rVV10, roughly, in the small cell", "above_the_lowest_eV": 0.0, "net_spin_μB": 1, "structure": "One F lies 1.73 Å beyond the sheet's outer plane of atoms, leaning from its nearest atom, with 1 Se at 1.99 Å."}, {"method": "r²SCAN+rVV10, roughly, in the small cell", "above_the_lowest_eV": 0.06, "net_spin_μB": 1, "structure": "One F lies 1.88 Å beyond the sheet's outer plane of atoms, leaning from its nearest atom, with 1 Se at 2.01 Å."}], "run_times": ["r²SCAN+rVV10 single point in our DFT code (48 atoms): 18 s on 4 vCPUs (AMD EPYC).", "r²SCAN+rVV10 rough relaxations of the search, up to eight in turn, in our DFT code, 17 runs (49 atoms): 94 to 2,674 s each on 4 vCPUs (AMD EPYC, Intel Xeon).", "relaxations with a learned potential, and not DFT (49 atoms): 12 s on one shared H100.", "relaxations with the learned potential PET-MAD, and not DFT (49 atoms): 109 s on 16 vCPUs (AMD EPYC).", "r²SCAN+rVV10 single point in our DFT code, 5 runs (108 to 109 atoms): 34 to 74 s each on 16 vCPUs (AMD EPYC).", "r²SCAN+rVV10 relaxation in our DFT code, 7 runs (109 atoms): 50 to 244 s each on 16 vCPUs (AMD EPYC, Intel Xeon).", "HSE06 single point in our DFT code (108 atoms): 14 s on one H200.", "HSE06 relaxation in our DFT code, 6 runs (109 atoms): 14 to 37 s each on one H200.", "HSE06 relaxation in our DFT code (109 atoms): 26 s on one H100.", "HSE06 search for a lower electronic state in our DFT code, 3 runs (109 atoms): 42 to 61 s each on one H200.", "r²SCAN+rVV10 search for a lower electronic state in our DFT code, 3 runs (109 atoms): 179 to 292 s each on 16 vCPUs (AMD EPYC).", "screened hybrid single point in our DFT code (108 atoms): 28 s on one H200.", "screened hybrid single point with a search for a lower electronic state in our DFT code, 3 runs (109 atoms): 45 to 109 s each on one H200.", "rev-vdW-DF2 single point in our DFT code (108 atoms): 40 s on 16 vCPUs (AMD EPYC).", "rev-vdW-DF2 relaxation with a search for a lower electronic state in our DFT code, 3 runs (109 atoms): 48 to 174 s each on 16 vCPUs (AMD EPYC).", "r²SCAN+rVV10 spin–orbit single point in our DFT code (108 atoms): 14 s on one H200.", "r²SCAN+rVV10 spin–orbit single point with a search for a lower electronic state in our DFT code, 3 runs (109 atoms): 22 to 37 s each on one H200."]}